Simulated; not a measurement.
{"formula": "Na2Mg(SO3)2·2H2O", "space_group": "P-1", "property": "relaxed structure and formation energy", "method": {"name": "r²SCAN+rVV10", "program": "dft", "known_error": "On layered crystals in our tests, it missed measured formation enthalpies by 0.08 eV per atom and volumes by 1.9% on average. Its competing phases and elements may have used one too. Put on one zero, their energies agreed within 0.13 meV per atom in nine of ten, but about one magnetic run in fifty ended in another state."}, "notes": ["A learned potential took the relaxation's first steps, and DFT finished it. No distortion of lower symmetry was looked for, except any that an order of spins or orbitals brings, so the crystal may be unstable against one.", "The hull is built from a list of measured and predicted phases of these elements, in the same method. Most of those were relaxed by a learned potential and then loosely by DFT, which in a few left the potential's cell as it was.", "The formation energy leaves out zero-point energy, which matters with so much hydrogen.", "A label such as H1 counts that element's sites, in the structure's order.", "The formation energy is relative to bcc Na, hcp Mg, H₂ molecules, orthorhombic S₈ and O₂ molecules.", "Our list of phases has no other structure of this formula, so none was compared.", "The gap in r²SCAN+rVV10 is typically 20 to 30% too narrow, by our tests."], "values": {"formation_energy_eV_per_atom": -1.662, "energy_above_hull_meV_per_atom": 55, "cohesive_energy_eV_per_atom": 4.15, "band_gap_eV": 5.54, "gap_is_direct": false, "least_direct_gap_eV": 5.55, "density_g_per_cm3": 2.35, "volume_Å3_per_atom": 11.08, "magnetic_order": "none", "dimensions_of_bonding": 2, "is_polar": false, "nearest_neighbours_Å": {"H–O": 0.99, "S–O": 1.54, "Mg–O": 2.06, "Na–O": 2.34}, "neighbours": {"Na": "6 O at 2.34 to 2.46 Å", "Mg": "6 O (2 at 2.06, 2 at 2.08 and 2 at 2.10 Å) [MgO₆ octahedron]", "H1 and H2": "1 O at 0.99 Å, facing 1 O at 1.66 to 1.68 Å (O–H···O 165 to 175°)", "S": "3 O (2 at 1.54 and 1 at 1.55 Å)", "O1": "2 H at 0.99 Å (106° apart), 1 Mg at 2.08 Å and 1 Na at 2.35 Å", "O2 and O3": "1 S at 1.54 to 1.55 Å, 1 Mg at 2.06 to 2.10 Å and 2 Na at 2.38 to 2.46 Å", "O4": "1 S at 1.54 Å and 1 Na at 2.34 Å"}, "shortest_distances_of_other_pairs_Å": {"Na–Mg": 3.36, "Na–Na": 3.53}, "lowest_mixture_of_other_formulas": [{"formula": "Na2Mg(SO4)2·4H2O", "space_group": "P2_1/c", "share_of_atoms": 0.49, "formation_energy_eV_per_atom": -1.615, "structure_is_from": "the Materials Project"}, {"formula": "Na2SO4", "space_group": "Fddd", "share_of_atoms": 0.275, "formation_energy_eV_per_atom": -2.009, "structure_is_from": "the Materials Project"}, {"formula": "Mg(OH)2", "space_group": "P-3m1", "share_of_atoms": 0.196, "formation_energy_eV_per_atom": -1.908, "structure_is_from": "the Materials Project"}, {"formula": "S", "share_of_atoms": 0.039}], "energy_above_that_mixture_meV_per_atom": 55}, "structure": {"cell": {"a": 5.164, "b": 5.786, "c": 7.448, "alpha": 103.07, "beta": 109.42, "gamma": 106.35}, "sites": [["Na", "2i", 0.1571, 0.4933, 0.8228], ["Mg", "1a", 0, 0, 0], ["H", "2i", 0.2295, 0.2624, 0.3961], ["H", "2i", 0.3562, 0.4585, 0.2999], ["S", "2i", 0.424, 0.0962, 0.7572], ["O", "2i", 0.1792, 0.307, 0.2719], ["O", "2i", 0.2333, 0.7986, 0.14], ["O", "2i", 0.3434, 0.185, 0.9359], ["O", "2i", 0.3553, 0.2723, 0.6376]], "relaxed_in": "r²SCAN+rVV10", "before_relaxation": {"source": "a calculated one from the Materials Project", "space_group": "P-1", "cell": {"a": 5.243, "b": 5.984, "c": 7.588, "alpha": 100.22, "beta": 109.38, "gamma": 106.89}, "sites": [["Na", "2i", 0.1708, 0.4991, 0.8314], ["Mg", "1a", 0, 0, 0], ["H", "2i", 0.2256, 0.2578, 0.3925], ["H", "2i", 0.3415, 0.4469, 0.2886], ["S", "2i", 0.43, 0.1095, 0.7625], ["O", "2i", 0.1706, 0.296, 0.2653], ["O", "2i", 0.2315, 0.7971, 0.1368], ["O", "2i", 0.3452, 0.1891, 0.9363], ["O", "2i", 0.3712, 0.289, 0.6442]]}}, "notes_on_the_results": {"notes": ["Through its 6 O, Na shares edges with 2 Na, 2 Mg and 2 S, and corners with 1 Mg and 1 S. Through its 6 O, Mg shares edges with 4 Na, and corners with 2 Na and 4 S. Through its 3 O, S shares edges with 2 Na, and corners with 1 Na and 2 Mg.", "The strongest bonds, judged by their lengths, form layers, and the shortest contact between those is H–O at 1.68 Å. Between atoms other than H it is O–O at 2.64 Å.", "No moments survive from a start with parallel spins.", "The band gap is indirect, from a point near k = (−0.04, 0.24, 0.37) to the zone-boundary point k = (0, 0.5, 0). The least direct gap lies at the zone-boundary point k = (0, 0.5, 0). Here k is in the reciprocal axes of the conventional cell."]}, "run_times": {"relaxation_and_ground_state": ["The learned potential PET-MAD, first guess at the structure, which DFT may not use (17 atoms): 16 s on 4 vCPUs (Intel Xeon).", "r²SCAN+rVV10 single point (17 atoms, 60 k-points, spin-polarised): 10 s on 16 vCPUs (AMD EPYC).", "r²SCAN+rVV10 relaxation, 2 runs (17 atoms): 11 s (210 k-points, 2 steps) and 15 s (60 k-points, 10 steps) on 16 vCPUs.", "r²SCAN+rVV10 single point with band energies, 2 runs (17 atoms, 60 k-points): 15 s (bands at 53 k-points) and 30 s (bands at 191 k-points) on 4 vCPUs.", "Together these used 14 vCPU-minutes."]}}